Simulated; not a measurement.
{"molecule": "CrO2(OH)(OiPr)", "what": "How hydroxo(isopropoxo)dioxochromium ionises, takes up an electron and breaks into ions, in the gas", "formula": "C3H8CrO4", "ligands": {"OH": "hydroxo", "OiPr": "isopropoxo"}, "about": "Each species is calculated as one molecule in vacuum, in its lowest form found. Molecules are chosen to fill series, and some have never been made.", "method": {"program": "PySCF 2.15.1, with density fitting. Our own code converges most of its orbitals, by direct minimisation, moves the atoms, and does some of its sums in a faster order.", "structures": "Relaxed in ωB97X-D3(BJ) and def2-TZVP (def2-SVP on C and H past 12 atoms), with core potentials beyond Kr, and with diffuse s and p functions for an anion. Differences of its forces gave the harmonic vibrations. Hirshfeld's charges and spins rest on spherical, spin-restricted Hartree–Fock atoms in their ground configurations, with fractional fillings.", "search": "A neutral's shapes, conformers and spins were searched with the learned potential OrbMol-v2, and then with DFT. Each ion was relaxed in its likely spins, first in def2-SVP, from the neutral's structure, from forms that the potential proposed and, with up to 8 atoms, from stretched and bent ones. It's the lowest form that any start reached, even if its bonds changed. Other isomers weren't searched for, and may lie lower.", "energies": "Differences of single points on those structures, with all electrons and scalar relativity (X2C), in x2c-TZVPPall with diffuse s, p and d functions (on H, x2c-TZVPall with a diffuse s). Each electronic state is the lowest found in ωB97X-D3(BJ), and the other methods start from it. Open shells are unrestricted, and so is a singlet where that was found to lower it. The main method is ωB97M-V, whose VV10 term is added after convergence, and B2GP-PLYP is a double hybrid. Each species has the spin that is lowest in ωB97M-V, unless all three other functionals put another lower. PBE0, and r²SCAN more so, tend to spread a hole or an extra electron too widely, which makes such ions too stable. An anion counts only if it holds its electron, in ωB97M-V and at its own structure, since the energy of one that doesn't depends on the basis.", "shared_terms": "Every method's value includes the same spin–orbit shift, from two-component X2C with Boettger's screening, in a split-valence basis, with 30% exact and 70% non-collinear Slater exchange, whose spin part is scaled where a transition metal's spin would otherwise change. In tests that scaling itself lowered a state by up to 0.14 eV (2% of an ionisation energy), and which states had it isn't recorded. The shift can also miss much of a degenerate level's lowering, which matters most in small radicals of heavy metals. Adiabatic values and thresholds are for 0 K, with the same unscaled zero-point energies. Vertical ones have none. An affinity is positive where the anion lies below the neutral.", "neutrals_whose_search_was_refined_in_PBE0-D3(BJ)_in_dft": ["CrO2(OH)(OiPr)", "CrO2(OiPr)", "OH", "CrO2(OH)", "OiPr"]}, "checks_against_measurements": ["On 24 measured vertical ionisation energies of transition metals' compounds (d⁰ and d¹⁰ halides and oxides, metallocenes and two carbonyls), ωB97M-V is off by a mean of 0.22 eV (2.3%), which passes the limit of 5% that was set beforehand, as do its trends. It had no case like this one, so this counts as unchecked.", "On 23 measured adiabatic ionisation energies of transition metals' compounds (small oxides, carbonyls, Cp compounds and three monofluorides), ωB97M-V is off by a mean of 0.22 eV (2.9%), which passes the limit of 5% that was set beforehand, as do its trends. It had no case like this one, so this counts as unchecked.", "On 36 measured adiabatic electron affinities of transition metals' compounds (mostly oxides and carbonyls, with only two halides), ωB97M-V is off by a mean of 0.20 eV (9.8%), which passes the limit of 12% that was set beforehand, as do its trends. It had no case like this one, so this counts as unchecked.", "On 14 measured vertical detachment energies (two thirds of them of metal halides' closed-shell anions), ωB97M-V is off by a mean of 0.13 eV (2.7%), but that is too few to judge. It gave no value for 1 more. Its mean signed error is -2.0%, and its largest is 0.22 eV. Its differences between related molecules are 17% off, and 5 of the 5 that are clearly not zero have the right sign. The other methods' mean errors are PBE0-D3(BJ) 11.1% on 14, r²SCAN-D4 15.0% on 14, B2GP-PLYP-D3(BJ) 5.4% on 14, CCSD(T) 1.2% on 14.", "On 16 measured thresholds of dissociative ionisation (of halomethanes, three hydrides and three carbonyls), ωB97M-V is off by a mean of 0.25 eV (2.1%), which passes the limit of 3% that was set beforehand, as do its trends. It had no case like this one, so this counts as unchecked.", "Vertical affinities and the other thresholds have no check of their own."], "check_of_the_search": "120 of these molecules, of up to 25 atoms, were drawn at random and calculated again from other starts, with twice the search. Of 63 main-group ones, 59 kept their ionisation energies and adiabatic affinity within 0.05 eV (about 0.5% of an ionisation energy), and in 1 a value changed by over 0.2 eV or only one search found the ion. Of 57 with a transition metal, 54 kept their ionisation energies and adiabatic affinity within 0.05 eV (about 0.5% of an ionisation energy), and in none a value changed by over 0.2 eV or only one search found the ion.", "check_in_a_second_code": "Psi4 1.11 repeated ωB97M-V's single points for 56 small molecules drawn at random, from its own first guess and with no search for the electronic state. Of 99 adiabatic ionisation energies and affinities, 88 agree within 0.02 eV (about 0.2% of an ionisation energy, or 1% of an affinity), and 9 differ by over 0.1 eV. In 8 of those Psi4's total energies are the higher, as they would be if it stopped in a higher state. The median difference is 0.3 meV. ", "doubts": ["Some of these results are doubtful; see the notes after them."], "ionisation": {"vertical_ionisation_energy": {"eV": {"ωB97M-V": 10.69, "PBE0-D3(BJ)": 10.48, "r²SCAN-D4": 10.28, "B2GP-PLYP-D3(BJ)": 13.86}, "agreement": "They agree on its sign, and span 3.58 eV (33% of ωB97M-V's).", "of_which_eV": {"spin–orbit": 0.0}}, "adiabatic_ionisation_energy": {"eV": {"ωB97M-V": 9.89, "PBE0-D3(BJ)": 9.79, "r²SCAN-D4": 9.71, "B2GP-PLYP-D3(BJ)": 13.0}, "agreement": "They agree on its sign, and span 3.29 eV (33% of ωB97M-V's).", "of_which_eV": {"zero-point": -0.08, "spin–orbit": 0.0}}, "the_ion's_relaxation_from_the_neutral's_structure_in_ωB97M-V_eV": -0.73, "the_orbital_that_is_emptied_in_ωB97M-V": {"percent_on": {"O 2p": 73, "C 2p": 17, "H 1s": 6}, "rms_radius_Å": 1.8, "without_that_electron_it_is_a": "doublet"}}, "attachment": {"vertical_electron_affinity": {"eV": {"ωB97M-V": 2.08, "PBE0-D3(BJ)": 1.85, "r²SCAN-D4": 1.26, "B2GP-PLYP-D3(BJ)": 0.46}, "agreement": "They agree on its sign, and span 1.62 eV (78% of ωB97M-V's).", "of_which_eV": {"spin–orbit": 0.0}}, "adiabatic_electron_affinity": {"eV": {"ωB97M-V": 2.93, "PBE0-D3(BJ)": 2.73, "r²SCAN-D4": 2.26, "B2GP-PLYP-D3(BJ)": 1.26}, "agreement": "They agree on its sign, and span 1.67 eV (57% of ωB97M-V's).", "of_which_eV": {"zero-point": 0.06, "spin–orbit": 0.0}}, "anion's_vertical_detachment_energy": {"eV": {"ωB97M-V": 3.91, "PBE0-D3(BJ)": 3.67, "r²SCAN-D4": 3.07, "B2GP-PLYP-D3(BJ)": 1.82}, "agreement": "They agree on its sign, and span 2.09 eV (53% of ωB97M-V's).", "of_which_eV": {"spin–orbit": 0.0}}, "the_ion's_relaxation_from_the_neutral's_structure_in_ωB97M-V_eV": -0.78, "the_extra_electron's_orbital_in_the_relaxed_anion_in_ωB97M-V": {"percent_on": {"Cr 3d": 65, "O 2p": 26, "beyond the free atoms' filled and partly filled shells": 6}, "rms_radius_Å": 1.2, "without_that_electron_it_is_a": "singlet"}}, "breaking": {"a_threshold_is": "The least energy that an electron has to bring, for two parts at rest in their lowest forms. An ion can appear later than that, since no barrier or rate of breaking is calculated, and attachment happens only at the molecule's resonances, which aren't calculated either. A negative threshold means that the step gives out energy. To break a bond into neutrals or an ion pair, an electron usually has to excite the molecule first, which can take several eV more than the energy given. Only the breaks that are listed were calculated, and another, such as one within a ligand or the loss of H2 or HX, may need less.", "breaks": [{"parts": [{"species": "CrO(OH)(OiPr)", "name": "hydroxo(isopropoxo)oxochromium", "spins": {"CrO(OH)(OiPr)": "triplet", "CrO(OH)(OiPr)⁺": "doublet", "CrO(OH)(OiPr)⁻": "quartet"}, "in_ωB97M-V_eV": {"adiabatic ionisation energy": 8.77, "adiabatic electron affinity": 1.78}}, {"species": "O", "name": "oxygen atom", "spins": {"O": "triplet", "O⁺": "quartet", "O⁻": "doublet"}, "in_ωB97M-V_eV": {"adiabatic ionisation energy": 13.79, "adiabatic electron affinity": 1.47}}], "thresholds": [{"bond dissociation energy at 0 K": "CrO2(OH)(OiPr) → CrO(OH)(OiPr) + O", "eV": {"ωB97M-V": 3.94, "PBE0-D3(BJ)": 4.1, "r²SCAN-D4": 5.24, "B2GP-PLYP-D3(BJ)": 6.18}, "agreement": "They agree on its sign, and span 2.24 eV (57% of ωB97M-V's).", "of_which_eV": {"zero-point": -0.16, "spin–orbit": 0.0}}, {"dissociative ionisation": "e⁻ + CrO2(OH)(OiPr) → CrO(OH)(OiPr)⁺ + O + 2 e⁻", "eV": {"ωB97M-V": 12.7, "PBE0-D3(BJ)": 12.71, "r²SCAN-D4": 13.33, "B2GP-PLYP-D3(BJ)": 15.39}, "agreement": "They agree on its sign, and span 2.69 eV (21% of ωB97M-V's).", "of_which_eV": {"zero-point": -0.13, "spin–orbit": 0.0}, "dissociation_energy_of_CrO2(OH)(OiPr)⁺_into_these_in_ωB97M-V_eV": 2.82}, {"dissociative ionisation": "e⁻ + CrO2(OH)(OiPr) → CrO(OH)(OiPr) + O⁺ + 2 e⁻", "eV": {"ωB97M-V": 17.72, "PBE0-D3(BJ)": 17.93, "r²SCAN-D4": 18.93, "B2GP-PLYP-D3(BJ)": 19.83}, "agreement": "They agree on its sign, and span 2.11 eV (12% of ωB97M-V's).", "of_which_eV": {"zero-point": -0.16, "spin–orbit": 0.0}, "dissociation_energy_of_CrO2(OH)(OiPr)⁺_into_these_in_ωB97M-V_eV": 7.84}, {"dissociative attachment": "e⁻ + CrO2(OH)(OiPr) → CrO(OH)(OiPr)⁻ + O", "eV": {"ωB97M-V": 2.16, "PBE0-D3(BJ)": 2.45, "r²SCAN-D4": 3.88, "B2GP-PLYP-D3(BJ)": 4.7}, "agreement": "They agree on its sign, and span 2.54 eV (118% of ωB97M-V's).", "of_which_eV": {"zero-point": -0.22, "spin–orbit": 0.0}, "dissociation_energy_of_CrO2(OH)(OiPr)⁻_into_these_in_ωB97M-V_eV": 5.09}, {"dissociative attachment": "e⁻ + CrO2(OH)(OiPr) → CrO(OH)(OiPr) + O⁻", "eV": {"ωB97M-V": 2.47, "PBE0-D3(BJ)": 2.74, "r²SCAN-D4": 3.75, "B2GP-PLYP-D3(BJ)": 4.81}, "agreement": "They agree on its sign, and span 2.34 eV (95% of ωB97M-V's).", "of_which_eV": {"zero-point": -0.16, "spin–orbit": 0.0}, "dissociation_energy_of_CrO2(OH)(OiPr)⁻_into_these_in_ωB97M-V_eV": 5.4}, {"ion pair": "e⁻ + CrO2(OH)(OiPr) → CrO(OH)(OiPr)⁺ + O⁻ + e⁻", "eV": {"ωB97M-V": 11.23, "PBE0-D3(BJ)": 11.35, "r²SCAN-D4": 11.84, "B2GP-PLYP-D3(BJ)": 14.02}, "agreement": "They agree on its sign, and span 2.79 eV (25% of ωB97M-V's).", "of_which_eV": {"zero-point": -0.13, "spin–orbit": 0.0}}]}, {"parts": [{"species": "CrO2(OiPr)", "name": "isopropoxodioxochromium", "spins": {"CrO2(OiPr)": "doublet", "CrO2(OiPr)⁺": "singlet", "CrO2(OiPr)⁻": "triplet"}, "in_ωB97M-V_eV": {"adiabatic ionisation energy, to CrO2(OiPr)⁺ (rearranged)": 8.22, "adiabatic electron affinity": 2.71}, "notes": ["CrO2(OiPr)⁺ has 1 stretched or broken C–H bond (4.17 Å) and 1 new Cr–H contact at a bonding distance (1.55 Å).", "In the search's def2-SVP, the lowest form with the neutral's bonds is a singlet 1.3 eV higher, which may not be a minimum."]}, {"species": "OH", "name": "hydroxyl radical", "spins": {"OH": "doublet", "OH⁺": "triplet", "OH⁻": "singlet"}, "in_ωB97M-V_eV": {"adiabatic ionisation energy": 12.98, "adiabatic electron affinity": 1.7}}], "thresholds": [{"bond dissociation energy at 0 K": "CrO2(OH)(OiPr) → CrO2(OiPr) + OH", "eV": {"ωB97M-V": 3.23, "PBE0-D3(BJ)": 3.31, "r²SCAN-D4": 3.81, "B2GP-PLYP-D3(BJ)": 6.15}, "agreement": "They agree on its sign, and span 2.92 eV (90% of ωB97M-V's).", "of_which_eV": {"zero-point": -0.18, "spin–orbit": 0.0}}, {"dissociative ionisation": "e⁻ + CrO2(OH)(OiPr) → CrO2(OiPr)⁺ (rearranged) + OH + 2 e⁻", "eV": {"ωB97M-V": 11.45, "PBE0-D3(BJ)": 11.59, "r²SCAN-D4": 11.82, "B2GP-PLYP-D3(BJ)": 11.77}, "agreement": "They agree on its sign, and span 0.37 eV (3% of ωB97M-V's).", "of_which_eV": {"zero-point": -0.31, "spin–orbit": 0.0}, "dissociation_energy_of_CrO2(OH)(OiPr)⁺_into_these_in_ωB97M-V_eV": 1.56}, {"dissociative ionisation": "e⁻ + CrO2(OH)(OiPr) → CrO2(OiPr) + OH⁺ + 2 e⁻", "eV": {"ωB97M-V": 16.2, "PBE0-D3(BJ)": 16.26, "r²SCAN-D4": 16.81, "B2GP-PLYP-D3(BJ)": 19.08}, "agreement": "They agree on its sign, and span 2.88 eV (18% of ωB97M-V's).", "of_which_eV": {"zero-point": -0.22, "spin–orbit": 0.0}, "dissociation_energy_of_CrO2(OH)(OiPr)⁺_into_these_in_ωB97M-V_eV": 6.31}, {"dissociative attachment": "e⁻ + CrO2(OH)(OiPr) → CrO2(OiPr)⁻ + OH", "eV": {"ωB97M-V": 0.52, "PBE0-D3(BJ)": 0.73, "r²SCAN-D4": 1.64, "B2GP-PLYP-D3(BJ)": 2.54}, "agreement": "They agree on its sign, and span 2.02 eV (388% of ωB97M-V's).", "of_which_eV": {"zero-point": -0.23, "spin–orbit": 0.0}, "dissociation_energy_of_CrO2(OH)(OiPr)⁻_into_these_in_ωB97M-V_eV": 3.45}, {"dissociative attachment": "e⁻ + CrO2(OH)(OiPr) → CrO2(OiPr) + OH⁻", "eV": {"ωB97M-V": 1.52, "PBE0-D3(BJ)": 1.73, "r²SCAN-D4": 2.2, "B2GP-PLYP-D3(BJ)": 4.41}, "agreement": "They agree on its sign, and span 2.89 eV (190% of ωB97M-V's).", "of_which_eV": {"zero-point": -0.18, "spin–orbit": 0.0}, "dissociation_energy_of_CrO2(OH)(OiPr)⁻_into_these_in_ωB97M-V_eV": 4.45}, {"ion pair": "e⁻ + CrO2(OH)(OiPr) → CrO2(OiPr)⁺ (rearranged) + OH⁻ + e⁻", "eV": {"ωB97M-V": 9.74, "PBE0-D3(BJ)": 10.01, "r²SCAN-D4": 10.21, "B2GP-PLYP-D3(BJ)": 10.03}, "agreement": "They agree on its sign, and span 0.47 eV (5% of ωB97M-V's).", "of_which_eV": {"zero-point": -0.31, "spin–orbit": 0.0}}]}, {"parts": [{"species": "CrO2(OH)", "name": "hydroxodioxochromium", "spins": {"CrO2(OH)": "doublet", "CrO2(OH)⁺": "singlet", "CrO2(OH)⁻": "triplet"}, "in_ωB97M-V_eV": {"adiabatic ionisation energy": 10.44, "adiabatic electron affinity": 2.79}}, {"species": "OiPr", "name": "isopropoxyl radical", "spins": {"OiPr": "doublet", "OiPr⁺": "singlet", "OiPr⁻": "singlet"}, "in_ωB97M-V_eV": {"adiabatic ionisation energy, to OiPr⁺ (rearranged)": 5.56, "adiabatic electron affinity": 1.72}, "notes": ["OiPr⁺ has 1 stretched or broken C–H bond (1.89 Å) and 1 new O–H contact at a bonding distance (0.98 Å).", "In the search's def2-SVP, the lowest form with the neutral's bonds is a triplet 4.2 eV higher, which may not be a minimum."]}], "thresholds": [{"bond dissociation energy at 0 K": "CrO2(OH)(OiPr) → CrO2(OH) + OiPr", "eV": {"ωB97M-V": 2.88, "PBE0-D3(BJ)": 2.97, "r²SCAN-D4": 3.47, "B2GP-PLYP-D3(BJ)": 6.07}, "agreement": "They agree on its sign, and span 3.19 eV (111% of ωB97M-V's).", "of_which_eV": {"zero-point": -0.16, "spin–orbit": 0.0}}, {"dissociative ionisation": "e⁻ + CrO2(OH)(OiPr) → CrO2(OH)⁺ + OiPr + 2 e⁻", "eV": {"ωB97M-V": 13.32, "PBE0-D3(BJ)": 13.34, "r²SCAN-D4": 13.46, "B2GP-PLYP-D3(BJ)": 13.22}, "agreement": "They agree on its sign, and span 0.24 eV (2% of ωB97M-V's).", "of_which_eV": {"zero-point": -0.12, "spin–orbit": 0.0}, "dissociation_energy_of_CrO2(OH)(OiPr)⁺_into_these_in_ωB97M-V_eV": 3.43}, {"dissociative ionisation": "e⁻ + CrO2(OH)(OiPr) → CrO2(OH) + OiPr⁺ (rearranged) + 2 e⁻", "eV": {"ωB97M-V": 8.44, "PBE0-D3(BJ)": 8.62, "r²SCAN-D4": 9.15, "B2GP-PLYP-D3(BJ)": 11.67}, "agreement": "They agree on its sign, and span 3.23 eV (38% of ωB97M-V's).", "of_which_eV": {"zero-point": -0.11, "spin–orbit": 0.0}, "dissociation_energy_of_CrO2(OH)(OiPr)⁺_into_these_in_ωB97M-V_eV": -1.45}, {"dissociative attachment": "e⁻ + CrO2(OH)(OiPr) → CrO2(OH)⁻ + OiPr", "eV": {"ωB97M-V": 0.09, "PBE0-D3(BJ)": 0.29, "r²SCAN-D4": 1.18, "B2GP-PLYP-D3(BJ)": 2.2}, "agreement": "They agree on its sign, and span 2.11 eV (2344% of ωB97M-V's).", "of_which_eV": {"zero-point": -0.2, "spin–orbit": 0.0}, "dissociation_energy_of_CrO2(OH)(OiPr)⁻_into_these_in_ωB97M-V_eV": 3.02}, {"dissociative attachment": "e⁻ + CrO2(OH)(OiPr) → CrO2(OH) + OiPr⁻", "eV": {"ωB97M-V": 1.15, "PBE0-D3(BJ)": 1.34, "r²SCAN-D4": 1.79, "B2GP-PLYP-D3(BJ)": 4.3}, "agreement": "They agree on its sign, and span 3.15 eV (274% of ωB97M-V's).", "of_which_eV": {"zero-point": -0.21, "spin–orbit": 0.0}, "dissociation_energy_of_CrO2(OH)(OiPr)⁻_into_these_in_ωB97M-V_eV": 4.08}, {"ion pair": "e⁻ + CrO2(OH)(OiPr) → CrO2(OH)⁻ + OiPr⁺ (rearranged) + e⁻", "eV": {"ωB97M-V": 5.65, "PBE0-D3(BJ)": 5.94, "r²SCAN-D4": 6.86, "B2GP-PLYP-D3(BJ)": 7.79}, "agreement": "They agree on its sign, and span 2.14 eV (38% of ωB97M-V's).", "of_which_eV": {"zero-point": -0.14, "spin–orbit": 0.0}}]}], "notes": ["In ωB97M-V the lowest dissociative ionisation here is e⁻ + CrO2(OH)(OiPr) → CrO2(OH) + OiPr⁺ (rearranged) + 2 e⁻, at 8.44 eV. It's the lowest in the other methods too.", "Of the thresholds given, the lowest whose ion keeps its own bonds is e⁻ + CrO2(OH)(OiPr) → CrO(OH)(OiPr)⁺ + O + 2 e⁻, at 12.70 eV.", "In ωB97M-V the form found of CrO2(OH)(OiPr)⁺ lies 1.45 eV above CrO2(OH) and OiPr⁺ (rearranged), so it's at best metastable, and a loose complex of those would be lower.", "In ωB97M-V the lowest dissociative attachment here is e⁻ + CrO2(OH)(OiPr) → CrO2(OH)⁻ + OiPr, at 0.09 eV. It's the lowest in the other methods too."]}, "structures": [{"species": "CrO2(OH)(OiPr)", "spin": "singlet", "in_ωB97X-D3(BJ)": {"parts": [{"part": "Cr", "count": 1, "Hirshfeld_charge_e": 0.8}, {"part": "O", "count": 2, "distances_Å": {"Cr–O": 1.544}, "Hirshfeld_charge_e": -0.3}, {"part": "OH", "count": 1, "distances_Å": {"Cr–O": 1.755}, "Hirshfeld_charge_e": -0.15}, {"part": "OiPr", "count": 1, "distances_Å": {"Cr–O": 1.722}, "Hirshfeld_charge_e": -0.06}], "angles_degrees": {"O–Cr–O": [108, 110, 111, 112]}, "zero_point_energy_eV": 3.283, "atoms_Å": "Cr 0.000 0.000 0.000; O -0.561 -0.728 -1.240; O -1.101 0.796 0.736; O 0.687 -1.150 1.134; H 0.988 -1.979 0.736; C 2.429 3.144 -0.724; C 1.543 2.313 0.191; C 2.202 1.970 1.519; O 1.213 1.104 -0.525; H 2.664 4.109 -0.247; H 1.923 3.340 -1.680; H 3.373 2.615 -0.927; H 0.591 2.842 0.376; H 2.467 2.893 2.057; H 1.528 1.382 2.160; H 3.120 1.386 1.352"}}, {"species": "CrO2(OH)(OiPr)⁺", "spin": "doublet", "⟨S²⟩_in_ωB97M-V": 0.76, "starts_relaxed": {"by the learned potential": 34, "by DFT": 2}, "in_ωB97X-D3(BJ)": {"parts": [{"part": "Cr", "count": 1, "Hirshfeld_charge_e": 0.88, "Hirshfeld_spin": -0.08}, {"part": "O", "count": 2, "distances_Å": {"Cr–O": 1.528}, "Hirshfeld_charge_e": -0.2, "Hirshfeld_spin": 0.05}, {"part": "OH", "count": 1, "distances_Å": {"Cr–O": 1.702}, "Hirshfeld_charge_e": -0.01, "Hirshfeld_spin": 0.0}, {"part": "OiPr", "count": 1, "distances_Å": {"Cr–O": 1.877}, "Hirshfeld_charge_e": 0.53, "Hirshfeld_spin": 0.97}], "angles_degrees": {"O–Cr–O": [105, 107, 109, 110, 112, 114]}, "zero_point_energy_eV": 3.204, "atoms_Å": "Cr 0.000 0.000 0.000; O 0.647 0.004 1.384; O 0.506 -1.197 -0.812; O -1.701 0.060 0.031; H -2.211 0.298 0.826; C 1.949 1.294 -2.836; C 1.922 1.794 -1.265; C 3.033 1.162 -0.463; O 0.655 1.510 -0.903; H 2.941 1.621 -3.178; H 1.140 1.784 -3.390; H 1.848 0.200 -2.827; H 1.995 2.893 -1.406; H 4.006 1.491 -0.853; H 2.952 1.482 0.589; H 2.991 0.062 -0.503"}}, {"species": "CrO2(OH)(OiPr)⁻", "spin": "doublet", "⟨S²⟩_in_ωB97M-V": 0.77, "starts_relaxed": {"by the learned potential": 34, "by DFT": 3}, "in_ωB97X-D3(BJ)": {"parts": [{"part": "Cr", "count": 1, "Hirshfeld_charge_e": 0.64, "Hirshfeld_spin": 0.99}, {"part": "O", "count": 2, "distances_Å": {"Cr–O": 1.587}, "Hirshfeld_charge_e": -0.47, "Hirshfeld_spin": -0.03}, {"part": "OH", "count": 1, "distances_Å": {"Cr–O": 1.836}, "Hirshfeld_charge_e": -0.33, "Hirshfeld_spin": 0.03}, {"part": "OiPr", "count": 1, "distances_Å": {"Cr–O": 1.837}, "Hirshfeld_charge_e": -0.38, "Hirshfeld_spin": 0.04}], "angles_degrees": {"O–Cr–O": [94, 109, 110, 112, 113, 117]}, "zero_point_energy_eV": 3.221, "atoms_Å": "Cr 0.000 0.000 0.000; O -0.546 0.032 -1.490; O -0.996 0.479 1.141; O 0.822 -1.589 0.414; H 1.762 -1.395 0.517; C 2.901 2.767 -0.718; C 1.519 2.339 -0.219; C 1.082 3.149 1.004; O 1.560 0.967 0.080; H 2.919 3.838 -0.986; H 3.181 2.176 -1.604; H 3.654 2.588 0.067; H 0.789 2.525 -1.035; H 1.001 4.224 0.767; H 0.107 2.784 1.362; H 1.815 3.021 1.819"}}], "notes_on_the_results": {"doubts": ["The double hybrid lies 3.17 eV outside the other functionals' range for the vertical ionisation energy (and over 0.6 eV for the vertical electron affinity, the adiabatic electron affinity, the anion's vertical detachment energy, the adiabatic ionisation energy and 15 thresholds). Either side may be wrong, as where one determinant describes a species badly.", "In the reference determinant of B2GP-PLYP-D3(BJ), CrO2(OH)(OiPr)⁺ is a mixture of spins (⟨S²⟩ is 1.82, against 0.75 for a pure doublet), which makes B2GP-PLYP-D3(BJ) less sure.", "In the reference determinant of B2GP-PLYP-D3(BJ), CrO2(OH)(OiPr)⁻ is a mixture of spins (⟨S²⟩ is 0.98, against 0.75 for a pure doublet), which makes B2GP-PLYP-D3(BJ) less sure.", "In the reference determinant of B2GP-PLYP-D3(BJ), CrO(OH)(OiPr) is a mixture of spins (⟨S²⟩ is 2.23, against 2.00 for a pure triplet), which makes B2GP-PLYP-D3(BJ) less sure.", "In the reference determinant of B2GP-PLYP-D3(BJ), CrO(OH)(OiPr)⁺ is a mixture of spins (⟨S²⟩ is 1.65, against 0.75 for a pure doublet), which makes B2GP-PLYP-D3(BJ) less sure.", "In the reference determinant of B2GP-PLYP-D3(BJ), CrO2(OiPr) is a mixture of spins (⟨S²⟩ is 1.68, against 0.75 for a pure doublet), which makes B2GP-PLYP-D3(BJ) less sure.", "In the reference determinant of B2GP-PLYP-D3(BJ), CrO2(OH) is a mixture of spins (⟨S²⟩ is 1.74, against 0.75 for a pure doublet), which makes B2GP-PLYP-D3(BJ) less sure.", "In the reference determinant of B2GP-PLYP-D3(BJ), CrO2(OH)(OiPr)⁺ at the neutral's structure is a mixture of spins (⟨S²⟩ is 1.90, against 0.75 for a pure doublet), which makes B2GP-PLYP-D3(BJ) less sure."]}, "run_times": ["ωB97X-D3(BJ) relaxations of a neutral species, with its vibrations, and its single points in four functionals and with spin–orbit coupling, and its ions at that structure, its Hartree–Fock orbitals and its dipole in small fields, in PySCF, 3 runs (14 to 16 atoms): 1,377 to 2,807 s each on 8 vCPUs (AMD EPYC).", "search over the ions' shapes, conformers and spins, with the learned potential OrbMol-v2, 5 runs (5 to 16 atoms): 27 to 154 s each on 4 vCPUs (AMD EPYC).", "ωB97X-D3(BJ) relaxations of a cation, with its vibrations, and its single points in four functionals and with spin–orbit coupling, in PySCF, 3 runs (14 to 16 atoms): 950 to 1,815 s each on 8 vCPUs (AMD EPYC).", "ωB97X-D3(BJ) relaxations of an anion, with its vibrations, and its single points in four functionals and with spin–orbit coupling, in PySCF, 3 runs (14 to 16 atoms): 1,513 to 2,335 s each on 8 vCPUs (AMD EPYC, Intel Xeon).", "search over shapes, conformers and spins, with the learned potential OrbMol-v2 (15 atoms): 74 s on 4 vCPUs (AMD EPYC).", "ωB97X-D3(BJ) relaxations of a neutral species, with its vibrations, and its single points in four functionals and with spin–orbit coupling, and its ions at that structure, its Hartree–Fock orbitals and its dipole in small fields, in PySCF, 4 runs (1 to 11 atoms): 21 to 657 s each on 4 vCPUs (AMD EPYC).", "ωB97X-D3(BJ) relaxations of a cation, with its vibrations, and its single points in four functionals and with spin–orbit coupling, in PySCF, 4 runs (1 to 11 atoms): 7 to 393 s each on 4 vCPUs (AMD EPYC).", "ωB97X-D3(BJ) relaxations of an anion, with its vibrations, and its single points in four functionals and with spin–orbit coupling, in PySCF, 4 runs (1 to 11 atoms): 10 to 704 s each on 4 vCPUs (AMD EPYC)."]}